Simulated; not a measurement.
{"formula": "CsTmS2", "space_group": "R-3m", "property": "point defect", "of": {"defect": "Ba on Cs's site"}, "method": {"name": "r²SCAN+rVV10 supercell at one k-point, searched from several starting structures in PBEsol, corrected for its size, and set against HSE06's band edges", "program": "VASP 6.6.1, with our DFT code for the band edges and the permittivity, and pydefect 0.10.1 for the correction"}, "notes": ["Charges from +1 to −1 were calculated, in a supercell of 48 atoms whose images lie 11.5 Å apart. There, at one mean-value k-point, away from Γ, VASP relaxed ten defect structures with PBEsol, and then, with r²SCAN+rVV10, the best at each charge that the defect held. A relaxation stops, often at its first step in the second functional, once it is predicted to gain under 4 meV more in the first or 8 meV in the second, and that gain is counted. One that runs out of steps may have up to 50 meV left. The size correction (after Kumagai and Oba) uses a static permittivity of 8.8 to 12.7 by axis.", "The remaining notes are on the crystal's structure and ground state.", "Tm is calculated as trivalent, with its 4f electrons held in the core, so their moment and levels are left out. Its PAW file is pslibrary's, regenerated with an added f projector that was set by agreement with VASP.", "Tm's empty 4f level may really lie below the conduction band, and narrow the gap.", "The gap in r²SCAN+rVV10 is usually too narrow, unless a real 4f level lies inside it."], "caution": "Some of these results are doubtful; see the notes after them.", "values": {"host_band_gap_eV": 3.0, "stable_charges": [1, 0], "transition_levels": [{"charges": "+1/0", "above_valence_band_eV": 2.95, "below_conduction_band_eV": 0.05, "kind": "shallow donor"}], "formation_energy_with_fermi_level_at_valence_band_top_eV": {"+1": -1.97, "0": 0.99}, "formation_energy_with_fermi_level_in_mid_gap_eV": -0.46, "growth_for_these_energies": {"favours_the_defect": "most", "chemical_potentials_from_elements_at_0_K_eV": {"Ba": -0.73, "Cs": 0.0}, "in_equilibrium_with": ["solid BaS from the Materials Project", "solid TmS from the Materials Project"]}}, "structure": {"cell": {"a": 3.995, "c": 23.999}, "sites": [["Cs", "3a", 0, 0, 0], ["Tm", "3b", 0, 0, 0.5], ["S", "6c", 0, 0, 0.2269]], "relaxed_in": "r²SCAN+rVV10", "starting_structure": "a calculated one from the Materials Project"}, "ground_state": {"method": "r²SCAN+rVV10", "program": "our DFT code", "energy_above_hull_meV_per_atom": 0, "magnetic_order_without_4f_moments": "none"}, "notes_on_the_results": {"notes": ["Aligned by the mean electrostatic potential, HSE06's valence-band top lies 0.37 eV below r²SCAN+rVV10's, and its conduction-band bottom 0.23 eV above r²SCAN+rVV10's, whose gap is 2.40 eV with the supercell's settings. The 4f electrons of Tm are held in the core, so any band edge, level or trapping that they would bring is left out. Unless it is said below, a deep level stays put while those edges move, so its depth changes by that edge's shift.", "The level (+1/0) is shallow: no deeper state of its electron was found by a search that began in PBEsol, and a hydrogen-like model with a calculated band mass of 0.44 free-electron masses binds it by roughly 0.048 eV.", "At a charge of +1, it has 6 S at 3.30 Å and 6 Cs at 4.08 to 4.13 Å, where Cs had 6 S at 3.44 Å and 6 Cs at 4.00 Å.", "At a charge of −1 the extra electrons spread widely from each of the search's usual starting structures that settled in PBEsol, whose conduction band lies too low. So four distorted starting structures were relaxed again at a k-point where that band lies 0.38 eV higher. None gave a settled structure with those electrons localised in the gap. A DX centre isn't ruled out.", "With the Fermi level less than 1.97 eV above the valence-band top its energy is below zero, so it would form until it had pushed the Fermi level back.", "Only the nearest neighbours are listed, so longer bonds may be left out. HSE06 often makes so wide a gap too narrow, by a few tenths of an eV or, in the widest, by over 2 eV, so levels may lie further from one edge or both than is given, and one just inside the true gap may be missed. The edges' error also passes into the formation energies of charged states, and of those with a shallow or localised carrier.", "Another form of this crystal is 2 meV per atom lower, so this one may be unstable to a distortion that this supercell can't hold."], "on_the_method": {"known_error": "Twenty donors' levels were 0.15 eV from measured ones on average, but the seven deeper than 0.1 eV were 0.4 off and the worst 1.4; formation energies were 0.5 eV off for Schottky and Frenkel pairs, nearly all in halides, and a like calculation of neutral oxygen vacancies was 0.8 eV off."}}, "run_times": {"this_property": ["Our DFT code, r²SCAN single point, 2 runs (4 atoms): 5 s (100 k-points) and 6 s (392 k-points) on 4 vCPUs (AMD EPYC).", "Our DFT code, r²SCAN single point with band energies, 3 runs (4 atoms): from 6 s (100 k-points, bands at 13 k-points) to 7 s (100 k-points, bands at 60 k-points) on 4 vCPUs (AMD EPYC), summing to 19 s.", "Our DFT code, HSE06 single point with band energies (4 atoms, 100 k-points, bands at 1 k-point): 16 s on 16 vCPUs (AMD EPYC).", "Our DFT code, r²SCAN DFPT Γ-point phonons, permittivity and Born charges with their ground state (4 atoms, 100 k-points, 240-point k-mesh for the field's response in a reduced basis, 1,600-point k-mesh for the sum of the electric susceptibility): 3.3 min on 4 vCPUs (AMD EPYC).", "pydefect, finite-size charge corrections, 9 runs: 2 to 3 s each on 4 vCPUs (AMD EPYC), summing to 24 s.", "Its runs, timed or not, include those on the perfect crystal, and any on an element, but not those behind its hull of competing phases."]}}